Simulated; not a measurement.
{"formula": "KCrO2", "space_group": "R-3m", "property": "magnetic ordering temperature, exchange couplings and magnons", "method": {"name": "r²SCAN+U (U = 1 eV on Cr) fit to collinear orders' energies, with a classical Monte Carlo", "program": "The DFT code and UppASD 6.0.2", "known_error": "On oxides and fluorides with a U it was mostly too low, and came within a quarter of the measured ordering temperature for 7 of 9 in our first test but only 1 of 11 in a second, where it gave 0.1 to 2 times the measured one, and it was far too high for a ferromagnetic iodide."}, "notes": ["These values belong to the calculated collinear order, which may well not be the real one, and another order would have others.", "The couplings are from the energies of collinear orders, with the relaxed crystal held. 16 runs were made, in cells of up to 16 atoms. The k-meshes have 48 to 121 points.", "The model leaves out anisotropy, which can hold a collinear order against a small gain.", "The Curie–Weiss temperature is much rougher than an ordering temperature, and can have the wrong sign where couplings compete.", "A coupling's neighbours are the number of such pairs that an atom of its first site has, on average.", "With the same couplings, quantum spins S would have mean-field and Curie–Weiss temperatures (S + 1)/S times as large as these classical ones.", "With a U the couplings and magnons may still be too strong. Classical spins order too low, which can hide that in the temperature.", "The remaining notes are on the crystal's structure and ground state.", "In our tests on oxides, the gap in r²SCAN with a U missed measured ones by 0.5 eV on average, and was about as often too wide as too narrow.", "r²SCAN+U can choose the wrong magnetic order, or give one to a crystal that really has none."], "caution": "Some of these results are doubtful; see the notes after them.", "structure": {"cell": {"a": 3.055, "c": 17.85}, "sites": [["K", "3a", 0, 0, 0], ["Cr", "3b", 0, 0, 0.5], ["O", "6c", 0, 0, 0.2236]], "relaxed_in": "r²SCAN+U (U = 1 eV on Cr)", "starting_structure": "a measured one from the Crystallography Open Database"}, "values": {"neel_temperature_K": null, "mean_field_temperature_K": null, "curie_weiss_temperature_K": -9.3, "model_keeps_the_order": false, "magnon_bandwidth_meV": null, "mean_spins_with_what_they_induce_μB": {"Cr": 3.0}, "chief_couplings": [{"pair": "Cr–Cr", "distance_Å": 5.29, "neighbours": 6, "spins": "67% opposed", "J_meV": 0.04}, {"pair": "Cr–Cr", "distance_Å": 6.11, "neighbours": 6, "spins": "67% opposed", "J_meV": -0.4}, {"pair": "Cr–Cr", "distance_Å": 6.21, "neighbours": 6, "spins": "17% opposed", "J_meV": -0.02}, {"pair": "Cr–Cr", "distance_Å": 6.92, "neighbours": 6, "spins": "half opposed", "J_meV": -0.02}]}, "measured": ["The measured Néel temperature is 23 K, by muon-spin relaxation (Xiao et al., Physical Review B, 2013).", "The measured Weiss temperature is −220 K, from the magnetic susceptibility (quoted by Xiao et al., arXiv:1307.1377, 2013).", "A measured Weiss temperature is the intercept of a fit, and depends on the range that is fitted and on the crystal field as well as on the exchange.", "Measured: Curie-Weiss temperature -220 K (from the magnetic susceptibility)."], "ground_state": {"method": "r²SCAN+U", "program": "dft", "energy_above_hull_meV_per_atom": 0, "magnetic_order": "antiferromagnetic"}, "notes_on_the_results": {"notes": ["They are fitted to E = −Σ J e·e over pairs of unit vectors, so a positive J favours parallel spins. There are 5 couplings, out to 6.9 Å, which take in those of longer bonds. Of the couplings, 1 is too small to tell from none, and taken as none. The fit misses the energies by 0.02 meV per spin, where those energies span 1.7 meV per spin. So large a misfit could hide weak couplings that matter, so the results are rough. One of the orders lies 0.12 meV per spin below the calculated order.", "All of one atom's couplings add up to: Cr +0.66 meV. In such a sum each counts as positive where it favours this order. In the model, parallel spins lie 1.5 meV per spin above this order, with the structure held.", "Cooled in UppASD, the model ends in a spiral or canted state, 0.38 meV per spin below this order. That gain is 53.6% of the cooled state's energy. In that state the Cr–Cr pairs at 6.11 Å that are parallel in this order have a mean cosine of −0.50, and the Cr–Cr pairs at 6.11 Å that are opposed in this order have a mean cosine of −0.50.", "In a classical Monte Carlo (UppASD) the cooled state orders at 2.7 K, against 5.5 K in mean field. Since that state isn't the collinear order that was calculated, neither of its temperatures is given as a value. In one direction its order has next to no stiffness, since its layers or chains are hardly coupled or since couplings cancel, and a lone layer or chain of such spins never quite orders. So the Monte Carlo's figure is only an estimate: the temperature at which the order spreads across the finite sample that was simulated, or across one of its layers. Whether and where the real crystal orders would depend on its anisotropy and on quantum fluctuations, which are left out.", "The remaining notes are on the crystal's structure and ground state.", "The lowest calculated mixture of competing phases rests on the fitted energy of Cr, with which that metal's compounds are usually off by 0.1 eV for each of its atoms, and seldom by over 0.3. Alloys and other metal-rich compounds of Cr are left out in r²SCAN+U, and one of them might lower the mixture."]}, "run_times": {"this_property": ["r²SCAN+U single point, 16 runs (spin-polarised): from 5 s (8 atoms, 96 k-points) to 13 s (16 atoms, 48 k-points) on 4 vCPUs (AMD EPYC), summing to 2.5 min.", "UppASD, classical Heisenberg Monte Carlo temperature scan with the model's ground state (4 spins and 48 couplings per cell, supercells of some thousands of spins): 32 s on 16 vCPUs (AMD EPYC).", "Together these used 18 vCPU-minutes."]}}